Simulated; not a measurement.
{"material": "amorphous B₀.₆Hf₀.₄O₁.₄₆N₀.₁₆ on Si", "family": "amorphous insulators on silicon, germanium and other cubic channels", "design": {"channel": "Si", "host": "B", "guest": "Hf", "share": 0.4, "nitrogen": 0.1}, "what": "band alignment of amorphous B₀.₆Hf₀.₄O₁.₄₆N₀.₁₆ and Si(001), as the mean of 10 stacks", "method": "A stack is periodic, with two abrupt interfaces on Si(001), and has no native oxide, interlayer, hydrogen or fixed charge. The insulator has just enough extra anions to take the electrons of the faces' cut bonds. The insulator was melted and quenched between the faces by the learned potential PET-MAD, with every mass set to 25 u, under restraints that keep the channel whole, its back bonds free of anions, the anions apart and the film unpolarised. Then r²SCAN relaxed it for up to about eight steps at one k-point, with the channel's inner planes held, and lined up the two sides by the potentials at their atoms. The insulator's edges are medians over 6 cells of the glass alone, which PET-MAD quenched and r²SCAN relaxed. They are from PBE0 with 1/ε∞ of exact exchange, in one snapshot of PET-MAD's zero-point and 300 K vibrations. The channel's edges are HSE06's at r²SCAN's lattice, with the valence edge raised as spin–orbit coupling raises r²SCAN's. The code is our DFT code, but for the channel's lattice and spin–orbit shift and the glass's ε∞, which are VASP's. The optical permittivity is from r²SCAN in VASP.", "check_against_measurements": {"summary": "This method failed its check, against internal photoemission from one group on 12 channels and photoemission from seven groups on silicon. Between channels, a change in the insulator's conduction edge over the channel's valence edge was 0.68 eV off (root mean square), where 0.5 was allowed and predicting no change gives 0.70. A change of insulator was 0.69 eV off for electrons, against 0.64, and 0.87 for holes, against 0.92. Without silica, both were about twice as far off as predicting no change. Against internal photoemission, the conduction edges of insulators other than silica lay 0.5 eV too low on silicon, on average, and 0.5 eV too high on germanium. Barriers for holes were 0.7 eV too high on average, and Al₂O₃'s and HfO₂'s on silicon 0.9 to 2.3 eV too high. Nine of the alloy channels weren't compared, SiGe among them. The channel's gap, which the barrier for electrons subtracts, is unchecked, as are the density, the permittivity and the bonds.", "properties": {}}, "caveats": ["The potential feels no long-range field, and it sets where the ions near the interface end up, and so the interface's dipole. Melting eight pairs again in r²SCAN moved their mean barriers by up to 0.7 eV, and the standard errors leave that out.", "A stack has a gap if r²SCAN gives it over 0.3 eV at its one k-point. The others are averaged in, and the mean is unsound if they are the majority.", "By our own rule, a cell is partly crystallised if its cations' strongest Bragg peak is over half a perfect crystal's. Glassy ones have 0.15 to 0.4 of it, and some lie between.", "The hybrid's gaps of these glasses can miss those of real films by about 2 eV either way. Silica's is 9.9 eV against a measured 8.9 (Afanas'ev and Stesmans, 2000)."], "percent_of_stacks_with_a_gap": 90.0, "channel_gap_ev": 1.117, "values": {"electron_barrier_ev": 1.865, "hole_barrier_ev": 3.765, "insulator_gap_ev": 6.747, "density_g_cm3": 5.072, "optical_permittivity": 3.084}, "standard_errors_of_sampling": {"electron_barrier_ev": 0.163, "hole_barrier_ev": 0.19, "insulator_gap_ev": 0.194, "density_g_cm3": 0.13, "optical_permittivity": 0.076}, "standard_deviation_between_stacks_ev": 0.449, "with_the_glass_edges_from": {"r2scan": {"electron_barrier_ev": 1.163, "hole_barrier_ev": 2.392}, "hse06": {"electron_barrier_ev": 1.495, "hole_barrier_ev": 3.066}, "dielectric_dependent_pbe0_at_rest": {"electron_barrier_ev": 2.118, "hole_barrier_ev": 3.951}}, "partly_crystallised_but_counted_with_the_rest": {"stacks": "0 of 10", "cells_of_the_glass": "0 of 6"}, "definitions": "The barrier for holes is the channel's valence edge less the insulator's, and that for electrons is the insulator's conduction edge less the channel's. By our own rule, the glass's valence edge passes over one filled level for every 20 anions, which in oxides usually puts it 0.2 to 0.7 eV under the highest, and with nitrogen can put it further. Its conduction edge passes over up to as many empty levels that are spread over fewer than ten atoms.", "run_times": ["r²SCAN and HSE06 on the channel's crystal in our DFT code (8 atoms): 26 s on 16 vCPUs (Intel Xeon).", "melt, quench and vibrations of the glass with PET-MAD, 6 runs (118 atoms): 1,374 to 3,660 s each on 4 vCPUs (AMD EPYC, Intel Xeon).", "r²SCAN relaxation of the glass in our DFT code, 6 runs (118 atoms): 161 to 790 s each on 16 vCPUs (AMD EPYC, Intel Xeon).", "levels of the glass in our DFT code, once with HSE06 and twice with dielectric-dependent PBE0, 6 runs (118 atoms): 433 to 765 s each on 16 vCPUs (AMD EPYC, Intel Xeon).", "melt and quench of the insulator on the channel with PET-MAD, 10 runs (234 atoms): 495 to 1,860 s each on 16 vCPUs (AMD EPYC, Intel Xeon).", "r²SCAN relaxation of the stack in our DFT code, 10 runs (234 atoms): 176 to 423 s each on 16 vCPUs (AMD EPYC, Intel Xeon)."]}